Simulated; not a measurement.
{"step": "Rh(MeCp)(chd)* + O* → Rh(cyclo[C(CH2)CHCHCHCH])(chd)* + OH*", "abbreviations": {"MeCp": "methylcyclopentadienyl, C6H7", "chd": "1,3-cyclohexadiene, C6H8"}, "face": "Rh(211)", "about": "Part of a network of reactions for the thermal atomic layer deposition of Rh on itself. The slab was cut from the crystal at rev-vdW-DF2's lattice (a = 3.811 Å), and is 8.4 Å thick, with its lowest 50% of atoms held. It has (111) terraces three atoms wide, between (100) steps. In rev-vdW-DF2's tests of this slab with Cl, CO and an adatom, a finer k-mesh than the energies' moved an energy of adsorption by up to 0.02 eV (1.3%), a wider cell (where the site was the same) by 0.006 eV (0.4%), and more held layers by 0.03 eV (1.7%), where the percentages are of those energies' mean size. The clean slab has no moment in rev-vdW-DF2, but r²SCAN+rVV10 has a magnetic state that is 2 meV an atom lower, which isn't used.", "method": "Plane-wave PAW DFT in our DFT code. rev-vdW-DF2 made the structures and vibrations, from starts that learned potentials proposed, and r²SCAN+rVV10, optB88-vdW and RPBE are single points on those structures. optB88-vdW is close kin to rev-vdW-DF2, so their agreement shows little, and RPBE has no dispersion, so it binds large fragments too weakly. A star marks what is adsorbed. Each fragment is alone in its cell on a clean face, where a film that grows is crowded and rough. Energies are electronic, with no zero-point energy unless they say so. The slab is Rh120, with its lowest 60 atoms held, in a cell of 1.78 nm² by 27.5 Å, with a dipole correction. Its k-mesh is 2×2 shifted for structures and 2×2 shifted for energies, which are extrapolated from a Gaussian smearing of 0.2 eV. Each energy had a search for lower electronic states. rev-vdW-DF2's also tested for a magnet, and the other methods have spin only where it found one. Wavenumbers are with the slab held still, so by the reduced mass the stretch of a bond to one of its atoms is too low, by up to about half where that atom is much the lighter. Reactants and products are each at their lowest found, and apart, from runs that aren't among those timed here. For a metal complex that any cycle doses, a whole silane, H2, O2, O3 and N2O, that is only among the forms in which it lands from the gas. Atoms count as bonded within 1.22 times the sum of their covalent radii plus 0.1 Å, and hollows of different stacking aren't told apart.", "search": "The learned potential PET-MAD began 18 scans and 40 guesses with the bonds half made, and refined the lowest, which it also tried at 24 other places. Another learned potential climbed from 32 copies of the lowest tops. DFT tried 3 of the lowest paths, and a lower one may exist. Moves between sites and conformers are taken to be faster than the step. One calculator jumped between all these structures, which is the likely cause of any warning on its trajectory's energy.", "known_errors": ["Against 15 barriers of small molecules on Ru, Rh, Ir and NiAl, derived from measurements (three are those of functionals that match molecular beams, one of them RPBE), the mean absolute error was 0.41 eV (46% of the mean size) in rev-vdW-DF2, 0.50 (55%) in r²SCAN+rVV10, 0.35 (39%) in optB88-vdW and 0.16 (18%) in RPBE. On average rev-vdW-DF2 put the 7 from the gas 0.56 eV (77%) too low, the 5 splittings on the surface 0.29 eV (31%) too low and the 3 recombinations 0.28 eV (22%) too high. In rev-vdW-DF2, 29 differences between them of over 0.2 eV (0.87 on average) were 58% off, and 86% had the right sign. So rev-vdW-DF2 missed our pass mark (0.2 eV and 25%, with differences under 50% off and 85% right in sign). RPBE met it. Trends between faces are barely tested. No measured case had a halogen, a precursor or a large ligand, or was on Mo or a silicide.", "In all 26 whole reactions that were checked against tabulated enthalpies (of metal halides, carbonyls and RuO₄), all four methods put the way from the gaseous precursor to the film too far uphill, by a mean 1.6 to 1.9 eV a molecule (47% to 57% of the mean size). Their spread doesn't show this error, and how it's shared among the steps is unknown.", "A random 162 steps were searched again on PET-MAD alone, about three times as hard and from another seed. In rev-vdW-DF2 its top was over 0.1 eV lower (about 14% of a typical barrier) in 24, and that much higher in 11. Only 10 of the lower ones were converged saddles that lead to the products, and those were at most 0.5 eV lower.", "As a test of the program alone, VASP made r²SCAN+rVV10 single points on the same structures for 1099 steps of smaller fragments without spin. Its barriers differed from our DFT code's by a mean 0.004 eV (0.6% of their mean size), and by at most 0.03."], "outcome": "The top is a saddle that was converged on DFT's forces, with a negative curvature along its mode. DFT relaxations from its two sides gave the structures before and after it. Those could stop at 0.05 eV/Å, so either may be a shelf and no true minimum.", "top_above_the_reactants_eV": {"rev-vdW-DF2": 1.05, "r²SCAN+rVV10": 1.17, "optB88-vdW": 1.16, "RPBE": 1.08, "range": "0.12 eV, 11% of their mean size (0.12 eV without RPBE)"}, "reaction_energy_eV": {"rev-vdW-DF2": -1.56, "r²SCAN+rVV10": -1.67, "optB88-vdW": -1.52, "RPBE": -1.77, "range": "0.25 eV, 15% of their mean size (0.15 eV without RPBE)", "signs": "agree"}, "rates": {"about": "By transition-state theory, at kT/h over the highest in free energy of the top and the two sides, with no tunnelling, diffusion or count of equivalent paths. Where two fragments meet, a constant is per site, and is to be multiplied by both coverages. The adsorbate's atoms vibrate harmonically on a rigid slab, with imaginary modes and those under 50 cm⁻¹ raised to that, which understates the entropy of what is loosely bound.", "°C": [200, 300, 400], "forward": {"rev-vdW-DF2_zero_point_change_to_the_top_eV": -0.14, "rev-vdW-DF2_prefactor_over_the_top_at_300_°C_per_s": "3.5e+12", "log10_rate_constant_per_s": {"rev-vdW-DF2": [2.8, 4.6, 5.8], "r²SCAN+rVV10": [1.6, 3.5, 4.9], "optB88-vdW": [1.7, 3.6, 5.0], "RPBE": [2.5, 4.3, 5.6], "range": [1.2, 1.1, 0.9], "range_without_RPBE": [1.2, 1.1, 0.9]}}, "backward": {"rev-vdW-DF2_zero_point_change_to_the_top_eV": -0.14, "rev-vdW-DF2_prefactor_over_the_top_at_300_°C_per_s": "5.3e+12", "log10_rate_constant_per_s": {"rev-vdW-DF2": [-13.7, -9.1, -5.8], "r²SCAN+rVV10": [-16.0, -11.0, -7.4], "optB88-vdW": [-14.3, -9.6, -6.2], "RPBE": [-16.2, -11.1, -7.6], "range": [2.5, 2.0, 1.8], "range_without_RPBE": [2.3, 1.9, 1.6]}}}, "in_rev-vdW-DF2": {"apart": {"Rh(MeCp)(chd)*": "Rh to 5 Rh; C to 1 Rh (×5)", "O*": "O to 2 Rh", "Rh(cyclo[C(CH2)CHCHCHCH])(chd)*": "Rh to 5 Rh; C to 1 Rh (×9)", "OH*": "O to 2 Rh"}, "along_the_path": {"before": {"eV_against_the_top_on_the_structures_mesh": -0.83, "parting_C2–H5_Å": 1.12, "forming_H5–O29_Å": 2.75, "bonded": "Rh to 5 Rh; C to 1 Rh (×4); O to 2 Rh"}, "top": {"eV_against_the_top_on_the_structures_mesh": 0.0, "parting_C2–H5_Å": 1.45, "forming_H5–O29_Å": 1.42, "bonded": "Rh to 5 Rh; C to 1 Rh (×5); H to 1 Rh; O to 2 Rh"}, "after": {"eV_against_the_top_on_the_structures_mesh": -1.23, "parting_C2–H5_Å": 3.02, "forming_H5–O29_Å": 0.98, "bonded": "Rh to 5 Rh; C to 1 Rh (×5); O to 2 Rh"}}, "at_the_top": {"bonds_to_the_slab_Å": {"Rh1–Rh(s)": [2.69, 2.74, 2.77, 2.77, 2.78], "C2–Rh(s)": [2.22], "H5–Rh(s)": [1.87], "C6–Rh(s)": [2.27], "C7–Rh(s)": [2.05], "C9–Rh(s)": [2.2], "C13–Rh(s)": [2.12], "O29–Rh(s)": [1.97, 1.98]}, "own_bonds_Å": {"C2–C6": 1.49, "C6–C7": 1.49, "C7–C9": 1.48, "Rh1–C11": 2.15, "C9–C11": 1.49, "C6–C13": 1.48, "C11–C13": 1.49, "Rh1–C15": 2.18, "Rh1–C17": 2.18, "C15–C17": 1.43, "Rh1–C19": 2.29, "C17–C19": 1.42, "C19–C21": 1.51, "C21–C24": 1.54, "Rh1–C27": 2.32, "C15–C27": 1.41, "C24–C27": 1.51}, "bader_charge_e": -0.68, "bader_charges_e": {"Rh1": 0.26, "C2": -0.21, "C6": -0.06, "C7": -0.11, "C9": -0.1, "C11": -0.08, "C13": -0.1, "C15": -0.08, "C17": -0.1, "C19": -0.07, "C21": 0.05, "C24": 0.05, "C27": -0.07, "O29": -0.84}, "work_function_eV": {"clean": 5.14, "with_it": 4.28}, "d_band_centre_of_the_bonded_atoms_when_clean_eV": -1.75, "largest_move_of_a_slab_atom_Å": 0.18, "wavenumbers_cm-1": "1453i 59 75 76 107 116 140 166 170 201 209 220 230 236 290 293 316 336 348 399 426 469 519 524 528 544 552 577 596 645 733 751 753 772 788 795 815 830 852 867 880 893 906 916 922 941 955 983 987 992 1032 1061 1079 1098 1110 1115 1152 1164 1201 1211 1223 1247 1254 1286 1290 1303 1314 1380 1407 1419 1421 1449 1453 2852 2865 2910 2913 2921 2925 2944 2948 2964 2977 2992 3006 3057 3075", "structure_Å": "Rh1 0.00 0.00 1.00; C2 0.08 5.63 1.34; H3 0.53 5.65 2.36; H4 -0.70 6.41 1.32; H5 1.47 6.00 1.15; C6 -0.41 4.26 1.03; C7 -1.74 3.77 1.49; H8 -2.30 4.41 2.21; C9 -1.61 2.32 1.78; H10 -2.24 1.91 2.58; C11 -0.16 1.99 1.79; H12 0.21 1.77 2.79; C13 0.58 3.17 1.23; H14 1.47 3.45 1.81; C15 1.07 -1.63 1.99; H16 1.57 -2.38 1.37; C17 -0.33 -1.74 2.27; H18 -0.91 -2.61 1.92; C19 -0.90 -0.66 3.00; H20 -1.99 -0.63 3.07; C21 -0.14 -0.05 4.15; H22 -0.29 -0.71 5.03; H23 -0.58 0.92 4.43; C24 1.37 0.09 3.83; H25 1.97 -0.46 4.58; H26 1.70 1.13 3.91; C27 1.72 -0.47 2.48; H28 2.74 -0.29 2.13; O29 2.83 6.24 1.44; Rh(s) -0.27 1.45 -1.36; Rh(s) 0.27 -1.19 -1.41; Rh(s) 2.14 0.58 -0.66; Rh(s) -2.40 1.09 0.14; Rh(s) -1.97 -1.62 0.00; Rh(s) 0.99 5.91 -0.66; Rh(s) -0.82 4.13 -1.20; Rh(s) -3.12 3.67 -0.02; Rh(s) 1.58 3.19 -0.64; Rh(s) 2.93 7.67 0.08; Rh(s) 3.51 4.99 0.07"}}, "notes": ["Whatever has over nine atoms other than H is in a wider cell than the rest. Each energy is taken against its own cell's clean slab."], "doubts": ["Some of these results are doubtful; see the notes after them."], "notes_on_the_results": {"doubts": ["Rh(MeCp)(chd)* has a ring that lies on the slab, and holds its Rh by only one carbon, so it's well on the way to splitting.", "Rh(cyclo[C(CH2)CHCHCHCH])(chd)* has a ring that lies on the slab, and holds its Rh by only one carbon, so it's well on the way to splitting."]}, "run_times": ["a search for a fragment's poses with the learned potential PET-MAD (148 atoms): 2,821 s on 16 vCPUs (AMD EPYC).", "a search for a step's saddles with the learned potential PET-MAD (149 atoms): 2,141 s on 16 vCPUs (AMD EPYC).", "rev-vdW-DF2 search for a saddle and its ends in our DFT code, with the learned potential PET-MAD choosing the steps, 2 runs (149 atoms): 1,873 to 4,054 s each on 16 vCPUs (AMD EPYC, Intel Xeon).", "rev-vdW-DF2 relaxation of a slab in our DFT code (120 atoms): 124 s on 16 vCPUs (AMD EPYC).", "rev-vdW-DF2 single point on a slab in our DFT code, with a search for lower electronic states, 3 runs (120 to 149 atoms): 92 to 997 s each on 16 vCPUs (AMD EPYC, Intel Xeon).", "r²SCAN+rVV10 single point on a slab in our DFT code, with a search for lower electronic states, 2 runs (120 to 149 atoms): 231 to 296 s each on 16 vCPUs (AMD EPYC).", "optB88-vdW single point on a slab in our DFT code, with a search for lower electronic states, 2 runs (120 to 149 atoms): 126 to 150 s each on 16 vCPUs (AMD EPYC).", "RPBE single point on a slab in our DFT code, with a search for lower electronic states, 2 runs (120 to 149 atoms): 76 to 352 s each on 16 vCPUs (AMD EPYC, Intel Xeon).", "searches for saddles and their ends with a learned potential, and not DFT (149 atoms): 40 s on one shared H100.", "rev-vdW-DF2 force constants of an adsorbate by finite differences in our DFT code, 5 runs (149 atoms): 1,652 to 3,089 s each on 16 vCPUs (AMD EPYC, Intel Xeon)."]}